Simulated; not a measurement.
{"formula": "InSn4Se5", "space_group": "Immm", "property": "Bader charges", "method": {"name": "r²SCAN+rVV10, with Bader's analysis of the density", "program": "our DFT code", "known_error": "In our tests on over 100 crystals, our DFT code's and VASP's mean charges of an element differed by 0.01 e in the median, and by about 0.3 e at most, in perchlorates, where our DFT code's match a calculation with all the electrons."}, "notes": ["A Bader charge is not an oxidation state: in a salt it's usually smaller, and in an alloy it also counts how the atoms share the space.", "Our own script averages the atoms' charges, and gives any maximum of the density on a bond between two like atoms of a non-metal or metalloid to those atoms.", "Electrons between the atoms, as in an electride, count as an atom's unless the density has a maximum there.", "The values leave out spin–orbit coupling."], "values": {"mean_charges_e": {"In": 0.86, "Sn": 0.92, "Se": -0.91}, "mean_basin_volumes_Å3": {"In": 21.8, "Sn": 23.3, "Se": 29.8}}, "structure": {"cell": {"a": 4.237, "b": 5.945, "c": 20.992}, "sites": [["In", "2a", 0, 0, 0], ["Sn", "4i", 0, 0, 0.1985], ["Sn", "4i", 0, 0, 0.3999], ["Se", "2d", 0.5, 0, 0.5], ["Se", "4j", 0.5, 0, 0.0983], ["Se", "4j", 0.5, 0, 0.2988]], "relaxed_in": "r²SCAN+rVV10", "starting_structure": "a calculated one from the Alexandria database"}, "ground_state": {"method": "r²SCAN+rVV10", "program": "our DFT code", "energy_above_hull_meV_per_atom": 64, "magnetic_order": "none"}, "run_times": {"this_property": ["Our DFT code, r²SCAN+rVV10 single point with Bader charges (10 atoms, 336 k-points): 17 s on 16 vCPUs (AMD EPYC)."]}}